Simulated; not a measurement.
{"formula": "Rb2AgCuBr5", "space_group": "Cmc2_1", "property": "magnetic ground state among collinear orders", "method": {"name": "r²SCAN+U+rVV10 (U = 3 eV on Cu)", "program": "dft", "known_error": "It can choose the wrong order, or give one to a crystal that really has none, and on three antiferromagnets of divalent Cu in our tests, r²SCAN with a U made the strongest coupling 1.3 to 1.9 times the measured one. Its competing phases and elements may have used any of our builds. Put on one zero, their energies agreed within 0.13 meV per atom in nine of ten, but about one magnetic run in fifty ended in another state."}, "notes": ["The moments are spins alone, and a site's is that within a sphere whose radius is about 0.4 of its atom's shortest bond.", "A label such as Br1 counts that element's sites, in the structure's order."], "caution": "Some of these results are doubtful; see the notes after them.", "structure": {"cell": {"a": 4.247, "b": 19.345, "c": 13.466}, "sites": [["Rb", "4a", 0, 0.1285, 0], ["Rb", "4a", 0, 0.1265, 0.3688], ["Ag", "4a", 0, 0.2084, 0.7004], ["Cu", "4a", 0, 0.4389, 0.0968], ["Br", "4a", 0, 0.0393, 0.6759], ["Br", "4a", 0, 0.3022, 0.3285], ["Br", "4a", 0, 0.3112, 0.0603], ["Br", "4a", 0, 0.3502, 0.6847], ["Br", "4a", 0, 0.4996, 0.9426]], "relaxed_in": "r²SCAN+U+rVV10 (U = 3 eV on Cu)", "starting_structure": "a calculated one from the Alexandria database"}, "values": {"magnetic_order": "antiferromagnetic", "kind_of_order_is_decided_in_this_method": false, "net_moment_μB_per_formula_unit": 0.0, "site_moments_μB": {"Ag": [0.14, -0.14], "Cu": [0.33, -0.33], "Br1": [0.1, -0.1], "Br2": [0.1, -0.1], "Br3": [0.08, -0.08], "Br5": [0.06, -0.06]}, "list_of_orders": [{"order": "the ground state's order (spins opposed in none of the Cu–Cu pairs at 4.25 Å, all at 7.14 Å and all at 9.90 Å)", "energy_meV_per_magnetic_atom": -2.2}, {"order": "spins opposed in none of the Cu–Cu pairs at 4.25 Å, all at 7.14 Å and none at 9.90 Å", "energy_meV_per_magnetic_atom": -1.0}, {"order": "parallel spins", "energy_meV_per_magnetic_atom": 0}, {"order": "spins opposed in none of the Cu–Cu pairs at 4.25 Å, none at 7.14 Å and all at 9.90 Å", "energy_meV_per_magnetic_atom": 2.5}, {"order": "spins opposed in all of the Cu–Cu pairs at 4.25 Å, all at 7.14 Å and half at 9.90 Å", "energy_meV_per_magnetic_atom": 40}]}, "ground_state": {"method": "r²SCAN+U+rVV10", "program": "dft", "energy_above_hull_meV_per_atom": 47}, "notes_on_the_results": {"notes": ["By their coarse meshes of k-points, the list's energies can be several meV off.", "The crystal's relaxation moved far from the starting structure.", "The magnetic order is undecided, since the lowest states are too close to rank with confidence. One of them has a net moment of 1.0 μB per formula unit, and the values are for another. Spins are parallel out to 4.25 Å, and opposed in all of the Cu–Cu pairs at 7.14 Å and in all at 8.30 Å. The spins form (010) layers 2.4 to 7.3 Å apart, two up and two down.", "This is the lowest state found from 15 collinear starts. The list's distances and energies, per Cu, are from rougher runs with fewer k-points, on the structure relaxed from parallel spins. With the full k-points, and relaxed only where that promised a gain, this state lies 2.0 meV per Cu below parallel spins. Relaxing this order promised next to no gain, so its structure is the one to which the parallel start relaxed. The list leaves out further states, from +8.1 up.", "The electrons with a U may settle in several states, and this is the lowest that a search found in this cell.", "The crystal comes out as a metal with its U, which suits insulators: a U favours moments, and an order of charges or orbitals that would open a gap can be missed."]}}